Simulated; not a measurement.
{"formula": "BaSe", "space_group": "Fm-3m", "property": "point defect", "of": {"defect": "interstitial Ba"}, "method": {"name": "r²SCAN+rVV10 supercell at one k-point, searched from several starting structures in PBEsol, corrected for its size, and set against HSE06's band edges", "program": "VASP 6.6.1, with our DFT code for the band edges and the permittivity, and pydefect 0.10.1 for the correction", "known_error": "This sort of defect wasn't checked systematically, but donors' levels deeper than 0.1 eV were 0.4 eV from measured ones on average, and anion vacancies' 0.6 eV; formation energies were 0.5 eV off for Schottky and Frenkel pairs, nearly all in halides, and a like calculation of neutral oxygen vacancies was 0.8 eV off."}, "notes": ["Charges from +2 to −2 were calculated, in a supercell of 54 atoms whose images lie 14.0 Å apart. There, at one mean-value k-point, away from Γ, VASP relaxed seven defect structures with PBEsol, and then, with r²SCAN+rVV10, the best at each charge that the defect held. A relaxation stops, often at its first step in the second functional, once it is predicted to gain under 4 meV more in the first or 8 meV in the second, and that gain is counted. One that runs out of steps may have up to 50 meV left. The size correction (after Kumagai and Oba) uses a static permittivity of 11.9.", "The remaining notes are on the crystal's structure and ground state.", "The gap in r²SCAN+rVV10 is typically 20 to 30% too narrow, by our tests."], "caution": "Some of these results are doubtful; see the notes after them.", "structure": {"cell": {"a": 6.609}, "sites": [["Ba", "4a", 0, 0, 0], ["Se", "4b", 0.5, 0.5, 0.5]], "relaxed_in": "r²SCAN+rVV10", "starting_structure": "a measured one from the Crystallography Open Database"}, "values": {"host_band_gap_eV": 2.81, "stable_charges": [2, 1, 0], "further_charges_may_be_stable": true, "transition_levels": [{"charges": "+2/+1", "above_valence_band_eV": 2.58, "below_conduction_band_eV": 0.23}, {"charges": "+1/0", "above_valence_band_eV": null, "below_conduction_band_eV": null}], "formation_energy_with_fermi_level_at_valence_band_top_eV": {"+2": -1.5, "+1": 1.07, "0": null}, "formation_energy_with_fermi_level_in_mid_gap_eV": 1.3, "growth_for_these_energies": {"favours_the_defect": "most", "chemical_potentials_from_elements_at_0_K_eV": {"Ba": 0.0}, "in_equilibrium_with": ["elemental Ba"]}, "opposite_growth": {"chemical_potentials_from_elements_at_0_K_eV": {"Ba": -4.65}, "in_equilibrium_with": ["solid BaSe₃ from the Materials Project"], "adds_to_formation_energy_eV": 4.65}, "unpaired_electrons": {"+2": 0, "+1": 1}}, "ground_state": {"method": "r²SCAN+rVV10", "program": "our DFT code", "energy_above_hull_meV_per_atom": 0, "magnetic_order": "none"}, "notes_on_the_results": {"notes": ["Aligned by the mean electrostatic potential, HSE06's valence-band top lies 0.32 eV below r²SCAN+rVV10's, and its conduction-band bottom 0.26 eV above r²SCAN+rVV10's, whose gap is 2.23 eV with the supercell's settings. Unless it is said below, a deep level stays put while those edges move, so its depth changes by that edge's shift.", "The level (+1/0) isn't given: a further electron may well be held like the one before it, but this method can't show how deeply. It isn't known whether the defect can turn negative. At a charge of +1 the electron has a wide orbital made of the band's own states, so that electron's energy is counted from the conduction-band bottom, and moves with it from r²SCAN to HSE06.", "At a charge of +2, it has 4 Se at 2.96 Å and 4 Ba at 3.33 Å. At a charge of +1, with one unpaired electron and 40% of the atoms' spin on five Ba, it has 4 Se at 2.96 Å and 4 Ba at 3.31 Å.", "The following capture's numbers are only for information, and aren't settled, since a carrier has a wide orbital, which so small a cell confines. At a charge of +1 the defect can capture a hole from the valence-band top, which frees 2.58 eV. The atoms then move, by 1.0 amu^½ Å in mass-weighted distance, and give 0.16 eV to phonons, so the emission peaks at 2.42 eV. Of that relaxation, 0.15 eV is the correction for the cell's size, mostly for the ions' polarisation beyond it. The motion and its forces are only those within the cell. They relax too little within the cell for the phonons' energy to be told from noise, but by a classical estimate the band is 0.22 eV wide at half its height at 300 K. As it came, that energy is 16 meV, for a Huang–Rhys factor of 10.5, which is only for information. The two states' parabolas cross 8.9 eV up, which is the classical barrier to capture without light. Any error in HSE06's gap passes into these energies.", "These further numbers aren't settled. By r²SCAN+rVV10's own states, at +2, +1, 0, −1 and −2, (+1/0) lies 0.01 eV inside the conduction band. A carrier in a wide orbital is counted from its band edge there, and moves with it from r²SCAN to HSE06. The energy of so spread an electron depends on the cell. At its one k-point, the perfect crystal's lowest empty level lies 0.34 eV above the conduction-band bottom.", "These numbers aren't settled, and are only for information. With the Fermi level at the valence-band top, the formation energy came out at 3.84 eV or less at a charge of 0. A bound isn't a run's energy, but that of the next charge with a weakly bound carrier added.", "With the Fermi level at the valence-band top, the formation energy is 6.97 eV at a charge of −1 and 10.28 eV at −2. By these runs those charges are never stable, and in a larger cell the defect may not keep them.", "With the Fermi level less than 0.75 eV above the valence-band top its energy is below zero, so it would form until it had pushed the Fermi level back.", "Only the nearest neighbours are listed, so longer bonds may be left out. HSE06 often makes so wide a gap too narrow, by a few tenths of an eV or, in the widest, by over 2 eV, so levels may lie further from one edge or both than is given, and one just inside the true gap may be missed. The edges' error also passes into the formation energies of charged states, and of those with a shallow or localised carrier."]}, "run_times": {"this_property": ["Our DFT code, r²SCAN single point, 2 runs (2 atoms): 5 s (5×5×5 k-mesh) and 5 s (8×8×8 k-mesh) on 4 vCPUs (AMD EPYC).", "Our DFT code, r²SCAN single point with band energies, 4 runs (2 atoms): from 4 s (5×5×5 k-mesh, bands at 11 k-points) to 6 s (5×5×5 k-mesh, bands at 47 k-points) on 4 vCPUs (AMD EPYC), summing to 20 s.", "Our DFT code, HSE06 single point with band energies (2 atoms, 5×5×5 k-mesh, bands at 2 k-points): 10 s on 16 vCPUs (AMD EPYC).", "Our DFT code, r²SCAN DFPT Γ-point phonons, permittivity and Born charges with their ground state (2 atoms, 6×6×6 k-mesh, further k-points of its own for the field's response): 13 s on 4 vCPUs (AMD EPYC).", "pydefect, finite-size charge corrections, 11 runs: 2 to 3 s each on 4 vCPUs (AMD EPYC), summing to 30 s.", "Its runs, timed or not, include those on the perfect crystal, and any on an element, but not those behind its hull of competing phases."]}}